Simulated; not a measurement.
{"formula": "FeSbO2F2", "space_group": "C2/c", "property": "surface energy and band edges", "of": {"face": "(1 1 0)", "termination": "half a plane of F, with half a plane of Fe at 1.13 Å, F at 1.81 Å, half a plane of F at 2.26 Å and SbO at 2.57 Å beneath it as cut"}, "method": {"name": "r²SCAN+U (U = 2.5 eV on Fe) on a slab, with HSE06 for the band edges that are marked so", "program": "dft", "known_error": "Magnets with a gap are untested, and on ten faces of other crystals ionisation energies were on average 0.8 eV too low in r²SCAN and 0.4 eV off in HSE06, and up to 1.7 and 1.1 too low. No slab in those tests had a U."}, "notes": ["The slab was started in the crystal's magnetic order, and no other was tried at the face.", "The band edges are the crystal's own, and leave out the face's states in the gap.", "The moments are sizes, for each element's outermost atoms, however deep those lie. Each is within a sphere whose radius is about 0.4 of its atom's shortest bond, so a change in that bond at the face changes the value by that alone.", "The cut isn't flat, but goes round some atoms.", "The cut breaks 5.8 Fe–F (1.99 Å) and 2.9 Fe–O (1.95 Å) bonds per nm², for the two new faces together.", "With a U, the d or f electrons at a face may have several states, and no other was sought.", "The slab is bare and stoichiometric. A learned potential (PET-OMat) chose its cut and starting positions, from which r²SCAN+U relaxed it, with its middle held. A reconstruction may have been missed.", "The values leave out spin–orbit coupling.", "The remaining notes are on the crystal's structure and ground state.", "In our tests on oxides, the gap in r²SCAN with a U missed measured ones by 0.5 eV on average, and was about as often too wide as too narrow.", "r²SCAN+U can choose the wrong magnetic order, or give one to a crystal that really has none."], "caution": "Some of these results are doubtful; see the notes after them.", "structure": {"cell": {"a": 11.918, "b": 4.987, "c": 5.514, "beta": 103.85}, "sites": [["Fe", "4c", 0.25, 0.25, 0], ["Sb", "4e", 0, 0.1835, 0.25], ["O", "8f", 0.0979, 0.0886, 0.9706], ["F", "8f", 0.1975, 0.4507, 0.6809]], "relaxed_in": "r²SCAN+U (U = 2.5 eV on Fe)", "starting_structure": "a measured one from the Crystallography Open Database", "slab": {"atoms": 120, "thickness_A": 22.9, "surface_cell": {"a": 5.51, "b": 12.92, "gamma": 102.8}}}, "values": {"surface_energy_J_per_m2": 0.67, "ionisation_energy_eV": 7.1, "electron_affinity_eV": 5.51, "ionisation_energy_hse06_eV": 7.53, "electron_affinity_hse06_eV": 5.2, "gap_at_face_eV": 1.36, "filled_surface_states_above_valence_top_eV": 0.23, "tensile_surface_stress_averaged_over_directions_N_per_m": -0.3, "outer_atoms_move_out_from_slab_middle_A": {"F": 0.27}, "moment_within_spheres_of_topmost_atoms_μB": {"Fe": 3.75}, "their_moment_within_spheres_in_the_crystal_μB": {"Fe": 4.03}}, "ground_state": {"method": "r²SCAN+U", "program": "dft", "energy_above_hull_meV_per_atom": 0, "magnetic_order": "antiferromagnetic"}, "notes_on_the_results": {"notes": ["Relaxing moves F atoms by up to 1.7 Å, so the values are of a face that has rearranged, and may no longer end as it was cut."]}, "run_times": {"this_property": ["The learned potential PET-OMat, first guess at the structure, which DFT may not use (24 atoms): 8 s on 4 vCPUs (Intel Xeon).", "The learned potential PET-OMat, screening and relaxations of candidate slabs, 4 runs: from 2.1 min (at most 96 atoms, 1 face) to 8.3 min (at most 96 atoms, 13 faces) on 16 vCPUs, summing to 17 min.", "r²SCAN+U relaxation in a fixed cell, 6 runs (spin-polarised, cell with vacuum): from 91 s (72 atoms, 6 k-points, 6 steps) to 4.8 min (144 atoms, 4 k-points, 7 steps) on 16 vCPUs (AMD EPYC), summing to 18 min.", "r²SCAN+U single point, 12 runs (spin-polarised): from 8 s (24 atoms, 45 k-points) to 3.2 min (120 atoms, 8 k-points, cell with vacuum) on 16 vCPUs (AMD EPYC), summing to 13 min.", "r²SCAN+U single point with band energies, 3 runs (spin-polarised, cell with vacuum): from 4.2 min (120 atoms, 6 k-points, bands at 17 k-points) to 9.2 min (120 atoms, 8 k-points, bands at 22 k-points) on 16 vCPUs (AMD EPYC), summing to 21 min.", "r²SCAN+U single point with band energies (24 atoms, 24 k-points, bands at 1 k-point, spin-polarised): 20 s on 4 vCPUs (AMD EPYC).", "HSE06 single point with band energies (24 atoms, 24 k-points, bands at 3 k-points, spin-polarised): 48 s on 16 vCPUs (AMD EPYC).", "HSE06 single point, 3 runs (spin-polarised, cell with vacuum): from 3.9 min (72 atoms, 3 k-points) to 7.5 min (96 atoms, 3 k-points) on 16 vCPUs (AMD EPYC), summing to 17 min.", "Together these used 23 vCPU-hours.", "These runs were for 3 cuts of its faces together."]}}